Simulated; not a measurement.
{"material": "amorphous Ge₀.₆Si₀.₄O₂ on InGaP₂", "family": "amorphous insulators on silicon, germanium and other cubic channels", "design": {"channel": "InGaP2", "host": "Ge", "guest": "Si", "share": 0.4, "nitrogen": 0}, "what": "one cell of amorphous Ge₀.₆Si₀.₄O₂", "formula": "Ge23O76Si15", "method": "Quenched from the melt with the learned potential PET-MAD, which also gave the vibrations, and relaxed with its cell in r²SCAN (our DFT code). The gap with vibrations is from one snapshot, so its difference from the gap at rest is noisy. A gap is at Γ. It passes over one filled level for every 20 anions, and up to as many empty ones that are spread over fewer than ten atoms. The optical permittivity is from r²SCAN in VASP.", "check_against_measurements": {"summary": "This method failed its check, against internal photoemission from one group on 12 channels and photoemission from seven groups on silicon. Between channels, a change in the insulator's conduction edge over the channel's valence edge was 0.68 eV off (root mean square), where 0.5 was allowed and predicting no change gives 0.70. A change of insulator was 0.69 eV off for electrons, against 0.64, and 0.87 for holes, against 0.92. Without silica, both were about twice as far off as predicting no change. Against internal photoemission, the conduction edges of insulators other than silica lay 0.5 eV too low on silicon, on average, and 0.5 eV too high on germanium. Barriers for holes were 0.7 eV too high on average, and Al₂O₃'s and HfO₂'s on silicon 0.9 to 2.3 eV too high. Nine of the alloy channels weren't compared, SiGe among them. The channel's gap, which the barrier for electrons subtracts, is unchecked, as are the density, the permittivity and the bonds.", "properties": {}}, "caveats": ["By our own rule, a cell is partly crystallised if its cations' strongest Bragg peak is over half a perfect crystal's. Glassy ones have 0.15 to 0.4 of it, and some lie between.", "The hybrid's gaps of these glasses can miss those of real films by about 2 eV either way. Silica's is 9.9 eV against a measured 8.9 (Afanas'ev and Stesmans, 2000)."], "quench_ps": 13.8, "partly_crystallised": false, "density_g_cm3": 2.849, "optical_permittivity_zz": 2.269, "gap_ev": {"r2scan": 3.956, "hse06": 5.161, "dielectric_dependent_pbe0": 7.971, "dielectric_dependent_pbe0_with_vibrations": 7.907}, "cations": {"Ge": {"anions_around": 4.043, "median_bond_angstrom": 1.746}, "Si": {"anions_around": 4.0, "median_bond_angstrom": 1.623}}, "largest_force_left_ev_angstrom": 0.022, "structure_from_learned_potential": {"lattice_angstrom": [[12.444, 0.0, 0.0], [0.0, 12.444, 0.0], [0.0, 0.0, 12.444]], "sites_fractional": [["O", 0.7125, 0.6137, 0.6786], ["O", 0.6112, 0.6038, 0.0917], ["O", 0.2478, 0.6578, 0.9188], ["Ge", 0.6931, 0.5801, 0.3639], ["O", 0.5553, 0.5829, 0.3322], ["Si", 0.3916, 0.9337, 0.9395], ["Ge", 0.2188, 0.711, 0.7936], ["O", 0.0589, 0.5394, 0.9742], ["O", 0.1271, 0.7487, 0.0758], ["O", 0.7492, 0.6469, 0.4745], ["O", 0.6309, 0.4333, 0.6215], ["O", 0.1864, 0.0745, 0.811], ["O", 0.2979, 0.2527, 0.8983], ["O", 0.549, 0.7157, 0.7865], ["O", 0.3385, 0.7121, 0.7223], ["Si", 0.7146, 0.3661, 0.2534], ["Ge", 0.3715, 0.2032, 0.6203], ["Si", 0.2127, 0.7738, 0.5102], ["O", 0.4469, 0.9211, 0.4197], ["Si", 0.7461, 0.4878, 0.656], ["O", 0.8481, 0.5252, 0.0002], ["Ge", 0.4295, 0.6102, 0.3832], ["Ge", 0.8294, 0.1489, 0.2356], ["Ge", 0.9567, 0.2002, 0.992], ["O", 0.3924, 0.673, 0.0855], ["O", 0.2552, 0.9181, 0.9761], ["O", 0.1971, 0.7984, 0.3817], ["O", 0.4532, 0.3152, 0.5984], ["Ge", 0.0358, 0.6757, 0.639], ["O", 0.916, 0.1181, 0.8825], ["O", 0.9619, 0.446, 0.3898], ["O", 0.8453, 0.8407, 0.3897], ["Ge", 0.7634, 0.4808, 0.8983], ["O", 0.2344, 0.2342, 0.6054], ["O", 0.8343, 0.457, 0.5653], ["O", 0.9046, 0.1474, 0.1071], ["Si", 0.3188, 0.5366, 0.5651], ["O", 0.9312, 0.7271, 0.7142], ["Ge", 0.9639, 0.4537, 0.0386], ["O", 0.23, 0.4577, 0.6171], ["O", 0.8275, 0.9469, 0.979], ["Ge", 0.5406, 0.4846, 0.113], ["O", 0.7489, 0.78, 0.8025], ["O", 0.793, 0.8441, 0.6051], ["O", 0.0054, 0.5756, 0.5487], ["Si", 0.3407, 0.5865, 0.17], ["Ge", 0.169, 0.2095, 0.8628], ["Ge", 0.6561, 0.7155, 0.1647], ["Ge", 0.1524, 0.9523, 0.8687], ["O", 0.5343, 0.7805, 0.2056], ["O", 0.4041, 0.8984, 0.8169], ["O", 0.2599, 0.6534, 0.5375], ["Si", 0.5094, 0.8302, 0.4889], ["O", 0.3306, 0.8508, 0.1747], ["Ge", 0.1509, 0.9242, 0.3328], ["Si", 0.9034, 0.938, 0.3259], ["O", 0.0232, 0.9433, 0.3778], ["O", 0.7247, 0.2394, 0.2744], ["O", 0.3656, 0.5026, 0.447], ["O", 0.6138, 0.3852, 0.1749], ["O", 0.1643, 0.8419, 0.7869], ["O", 0.6307, 0.8343, 0.4469], ["O", 0.0992, 0.1952, 0.9823], ["O", 0.4108, 0.0588, 0.9548], ["Si", 0.6725, 0.676, 0.787], ["Ge", 0.412, 0.1747, 0.8754], ["O", 0.2402, 0.0213, 0.3813], ["O", 0.9314, 0.3362, 0.9662], ["O", 0.0954, 0.7795, 0.5674], ["O", 0.3917, 0.0999, 0.5294], ["O", 0.0315, 0.3636, 0.5755], ["Si", 0.4352, 0.7899, 0.1241], ["O", 0.7094, 0.4408, 0.3634], ["Ge", 0.1602, 0.6198, 0.0223], ["O", 0.4623, 0.8598, 0.0167], ["Si", 0.8426, 0.8224, 0.7231], ["O", 0.4285, 0.5234, 0.639], ["O", 0.126, 0.6255, 0.735], ["Si", 0.554, 0.3645, 0.9062], ["O", 0.7338, 0.0507, 0.1665], ["O", 0.8041, 0.4475, 0.7673], ["O", 0.5125, 0.3977, 0.7878], ["O", 0.8523, 0.0555, 0.3413], ["O", 0.679, 0.5922, 0.8848], ["Si", 0.9123, 0.9875, 0.8933], ["O", 0.5244, 0.2387, 0.9231], ["O", 0.138, 0.9408, 0.192], ["Ge", 0.2077, 0.8571, 0.1082], ["O", 0.7431, 0.6632, 0.2609], ["Si", 0.9572, 0.4577, 0.5197], ["O", 0.4921, 0.4422, 0.9891], ["O", 0.4199, 0.486, 0.1851], ["O", 0.6816, 0.3716, 0.9309], ["O", 0.3364, 0.6474, 0.2853], ["O", 0.2256, 0.5508, 0.1242], ["Ge", 0.7926, 0.9359, 0.1148], ["Ge", 0.7576, 0.7892, 0.4816], ["Si", 0.5065, 0.4187, 0.6599], ["Ge", 0.3357, 0.9837, 0.4766], ["O", 0.7185, 0.8159, 0.0936], ["Ge", 0.9438, 0.3748, 0.2686], ["O", 0.0251, 0.4309, 0.1642], ["O", 0.8919, 0.9315, 0.7765], ["O", 0.5021, 0.8562, 0.6179], ["O", 0.1159, 0.306, 0.7748], ["O", 0.9024, 0.9032, 0.199], ["O", 0.8247, 0.4108, 0.198], ["O", 0.2805, 0.8781, 0.5571], ["Ge", 0.4504, 0.7951, 0.7317], ["O", 0.4149, 0.1419, 0.7397], ["O", 0.0329, 0.949, 0.937], ["Ge", 0.1526, 0.3432, 0.6423], ["O", 0.4537, 0.7137, 0.4742], ["O", 0.9414, 0.239, 0.2905]]}, "structure_after_r2scan": {"lattice_angstrom": [[12.716, -0.252, -0.262], [-0.252, 11.895, -0.009], [-0.262, -0.009, 12.756]], "sites_fractional": [["O", 0.7084, 0.6169, 0.6769], ["O", 0.6028, 0.5925, 0.0855], ["O", 0.2512, 0.6449, 0.9182], ["Ge", 0.6825, 0.5717, 0.365], ["O", 0.5459, 0.5634, 0.3427], ["Si", 0.3931, 0.9356, 0.9453], ["Ge", 0.2203, 0.7017, 0.7967], ["O", 0.0634, 0.5269, 0.9727], ["O", 0.1405, 0.738, 0.0753], ["O", 0.7373, 0.6478, 0.4729], ["O", 0.6237, 0.4288, 0.6208], ["O", 0.1819, 0.0785, 0.8222], ["O", 0.3048, 0.2668, 0.8831], ["O", 0.5521, 0.7187, 0.7826], ["O", 0.3364, 0.703, 0.7301], ["Si", 0.7137, 0.3584, 0.2513], ["Ge", 0.3523, 0.2022, 0.6222], ["Si", 0.2081, 0.7752, 0.5137], ["O", 0.4471, 0.9283, 0.4281], ["Si", 0.7393, 0.4855, 0.6585], ["O", 0.8553, 0.5372, 0.995], ["Ge", 0.4266, 0.6021, 0.387], ["Ge", 0.8486, 0.1484, 0.2208], ["Ge", 0.9776, 0.1973, 0.0061], ["O", 0.39, 0.6706, 0.0896], ["O", 0.2605, 0.9165, 0.9821], ["O", 0.1922, 0.7872, 0.3862], ["O", 0.4394, 0.3182, 0.6279], ["Ge", 0.0329, 0.6809, 0.6456], ["O", 0.9343, 0.119, 0.8936], ["O", 0.9411, 0.4503, 0.3986], ["O", 0.8193, 0.8456, 0.3737], ["Ge", 0.7626, 0.4959, 0.898], ["O", 0.2179, 0.2296, 0.6054], ["O", 0.8265, 0.4521, 0.5748], ["O", 0.9416, 0.1207, 0.1133], ["Si", 0.3181, 0.5384, 0.5669], ["O", 0.9338, 0.7291, 0.7215], ["Ge", 0.9619, 0.4639, 0.0455], ["O", 0.2337, 0.4575, 0.6245], ["O", 0.8402, 0.9294, 0.9706], ["Ge", 0.5358, 0.4647, 0.1106], ["O", 0.7457, 0.8055, 0.7715], ["O", 0.8283, 0.8513, 0.5885], ["O", 0.9909, 0.5841, 0.5519], ["Si", 0.3451, 0.5739, 0.1694], ["Ge", 0.1723, 0.2214, 0.8655], ["Ge", 0.6516, 0.7084, 0.1601], ["Ge", 0.1563, 0.9482, 0.8767], ["O", 0.5397, 0.7775, 0.2064], ["O", 0.4063, 0.8929, 0.8284], ["O", 0.2603, 0.6566, 0.542], ["Si", 0.5071, 0.8368, 0.5009], ["O", 0.3392, 0.8541, 0.1812], ["Ge", 0.1462, 0.9127, 0.33], ["Si", 0.9028, 0.9263, 0.3142], ["O", 0.0191, 0.9127, 0.3693], ["O", 0.7409, 0.2291, 0.264], ["O", 0.3533, 0.4975, 0.4513], ["O", 0.6095, 0.3671, 0.1759], ["O", 0.1715, 0.8387, 0.7921], ["O", 0.6306, 0.8508, 0.4807], ["O", 0.1146, 0.2196, 0.9865], ["O", 0.4078, 0.0688, 0.9526], ["Si", 0.6748, 0.6904, 0.7775], ["Ge", 0.4057, 0.1755, 0.8589], ["O", 0.2362, 0.0188, 0.3748], ["O", 0.9245, 0.3296, 0.9986], ["O", 0.0986, 0.7837, 0.574], ["O", 0.3808, 0.118, 0.5182], ["O", 0.0243, 0.3666, 0.5776], ["Si", 0.4379, 0.7922, 0.1303], ["O", 0.7038, 0.4278, 0.363], ["Ge", 0.17, 0.6069, 0.0207], ["O", 0.4633, 0.868, 0.0276], ["Si", 0.8536, 0.8326, 0.7124], ["O", 0.4321, 0.5363, 0.6332], ["O", 0.1208, 0.6187, 0.7354], ["Si", 0.5538, 0.3727, 0.8983], ["O", 0.7526, 0.0501, 0.1456], ["O", 0.7914, 0.4474, 0.7721], ["O", 0.5246, 0.441, 0.7924], ["O", 0.8761, 0.056, 0.3248], ["O", 0.6992, 0.6217, 0.8832], ["Si", 0.9258, 0.9826, 0.8954], ["O", 0.5289, 0.2403, 0.8745], ["O", 0.1413, 0.9308, 0.1922], ["Ge", 0.2177, 0.8544, 0.1133], ["O", 0.7291, 0.6543, 0.2614], ["Si", 0.9438, 0.4586, 0.5257], ["O", 0.4827, 0.4148, 0.9911], ["O", 0.4219, 0.4712, 0.181], ["O", 0.6753, 0.3903, 0.94], ["O", 0.3411, 0.6354, 0.2824], ["O", 0.2325, 0.5311, 0.119], ["Ge", 0.8021, 0.9261, 0.1012], ["Ge", 0.7549, 0.7965, 0.4804], ["Si", 0.5052, 0.4311, 0.6663], ["Ge", 0.3337, 0.9888, 0.4703], ["O", 0.7125, 0.8089, 0.0847], ["Ge", 0.9337, 0.3993, 0.2691], ["O", 0.0105, 0.4745, 0.1765], ["O", 0.9085, 0.9407, 0.7741], ["O", 0.4865, 0.8613, 0.6247], ["O", 0.1139, 0.3116, 0.7739], ["O", 0.9002, 0.8833, 0.1924], ["O", 0.8133, 0.427, 0.2013], ["O", 0.2777, 0.887, 0.5547], ["Ge", 0.4471, 0.7938, 0.7373], ["O", 0.3836, 0.121, 0.7329], ["O", 0.0412, 0.938, 0.942], ["Ge", 0.1448, 0.3443, 0.6433], ["O", 0.4578, 0.7128, 0.4729], ["O", 0.9506, 0.2576, 0.2661]]}, "run_times": ["r²SCAN and HSE06 on the channel's crystal in our DFT code (8 atoms): 85 s on 16 vCPUs (Intel Xeon).", "melt, quench and vibrations of the glass with PET-MAD, 6 runs (114 atoms): 2,387 to 2,602 s each on 4 vCPUs (AMD EPYC).", "r²SCAN relaxation of the glass in our DFT code, 6 runs (114 atoms): 89 to 183 s each on 16 vCPUs (AMD EPYC).", "levels of the glass in our DFT code, once with HSE06 and twice with dielectric-dependent PBE0, 6 runs (114 atoms): 333 to 648 s each on 16 vCPUs (AMD EPYC, Intel Xeon).", "melt and quench of the insulator on the channel with PET-MAD, 10 runs (250 atoms): 552 to 1,402 s each on 16 vCPUs (AMD EPYC, Intel Xeon).", "r²SCAN relaxation of the stack in our DFT code, 10 runs (250 atoms): 183 to 665 s each on 16 vCPUs (AMD EPYC, Intel Xeon)."]}